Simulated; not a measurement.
{"formula": "YNiC2", "space_group": "Amm2", "property": "sound speeds, the Debye temperature, and rough estimates of the thermal conductivity", "method": {"name": "Christoffel's equation for sound, starting from the crystal as relaxed in BLYP", "program": "dft", "run_in": "BLYP", "by_quantity": ["Debye temperature, longitudinal speed of sound, transverse speed of sound: BLYP, from the elastic constants"], "in_general": "The elastic constants, from strained cells in the ground state's own method, give the speeds and the Debye temperature. Cahill's model gives the conductivity of a glass, and Slack's formula a rough one for the crystal, with no scattering calculated and the anharmonicity guessed from Poisson's ratio. In our test on 51 measured crystals, with r²SCAN's elastic constants, Slack's was typically off by a factor of 2.6, either way. The ground state's own program gives the stresses. Our own scripts fit the elastic constants to them, and apply the published formulas."}, "values": {"longitudinal_sound_speed_of_a_polycrystal_in_km/s": 6.68, "shear_sound_speed_of_a_polycrystal_in_km/s": 3.84, "Debye_mean_of_the_sound_speeds_in_km/s": 4.23, "highest_sound_speed_in_any_direction_in_km/s": 7.79, "lowest_sound_speed_in_any_direction_in_km/s": 3.4, "acoustic_impedance_of_a_polycrystal_in_MRayl": 37.2, "Debye_temperature_from_the_elastic_constants_in_K": 539, "least_lattice_thermal_conductivity_at_300_K_by_Cahill's_model_in_W/(m_K)": 1.2, "lattice_thermal_conductivity_at_300_K_by_Slack's_formula_in_W/(m_K)": null}, "structure": {"cell": {"a": 3.682, "b": 4.55, "c": 6.1}, "sites": [["Y", "2a", 0, 0, 0], ["Ni", "2b", 0.5, 0, 0.3861], ["C", "4e", 0.5, 0.1496, 0.6994]], "relaxed_in": "BLYP", "starting_structure": "a calculated one from the Materials Project"}, "notes_on_the_results": {"notes": ["Sound, from the elastic constants by the DFT code's BLYP: in a polycrystal 6.68 km/s lengthwise and 3.84 in shear, from a bulk modulus of 139 GPa, a shear modulus of 82.4 GPa and a density of 5.58 g/cm³. Its acoustic impedance is 37.2 MRayl.", "The three waves' speeds in km/s are 5.83, 3.59 and 3.40 along a; 7.77, 4.37 and 3.40 along b; 7.00, 4.37 and 3.59 along c. Over all directions they range from 3.40 to 7.79.", "Debye temperature: 539 K, from a mean speed of 4.23 km/s, which is over the single crystal's directions and weights the slowest waves most.", "Cahill's model gives 1.20 W/(m K) at 300 K for the conductivity that its lattice would have as a glass, which is roughly the least that it could have.", "In BLYP it is a metal, whose electrons carry and scatter heat, so Slack's estimate is left out."]}, "run_times": {"this_calculation": ["BLYP relaxation in a fixed cell for the elastic constants, 6 runs (4 atoms, 7,220 k-points): from 68 s to 2.3 min (both of those: 6 steps) on 16 vCPUs, summing to 9.7 min."]}}